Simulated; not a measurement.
{"formula": "Y2Rh3Ga", "space_group": "R-3m", "property": "plasma frequency and Fermi velocity", "method": {"name": "r²SCAN", "program": "The DFT code and BoltzTraP2 26.3.1", "known_error": "In our tests on 28 metals, its plasma frequencies missed the measured ones by 13% in the median and were mostly too high, most of all in the magnets Fe and FeSn, at 1.7 and 2.6 times the measured."}, "notes": ["BoltzTraP2 interpolated the bands from 1652 irreducible k-points. The sums over the Fermi surface are at 300 K, without spin–orbit coupling. The plasma frequency is Drude's, unscreened. All electrons are taken to have one mean free path λ, which isn't calculated. Correlations that make electrons heavier are left out."], "structure": {"cell": {"a": 5.589, "c": 11.795}, "sites": [["Y", "6c", 0, 0, 0.3695], ["Rh", "9d", 0.5, 0, 0.5], ["Ga", "3a", 0, 0, 0]], "relaxed_in": "r²SCAN", "starting_structure": "a calculated one from the Open Quantum Materials Database"}, "values": {"plasma_frequency_eV": 3.92, "rms_fermi_velocity_1e5_m_per_s": 4.84, "resistivity_times_mean_free_path_1e-16_ohm_m2": 16.3, "lowest_plasma_frequency_eV": 3.34, "highest_plasma_frequency_eV": 4.89, "resistivity_times_mean_free_path_along_best_axis_1e-16_ohm_m2": 11.7, "resistivity_times_mean_free_path_along_worst_axis_1e-16_ohm_m2": 20.2}, "ground_state": {"method": "r²SCAN", "program": "dft", "energy_above_hull_meV_per_atom": 0, "magnetic_order": "none"}, "notes_on_the_results": {"notes": ["The plasma frequency is 3.34 eV in the ab plane and 4.89 along c, with a root mean square of 3.92. On their own k-mesh, these sums have 0.45 states per eV and atom at the Fermi level.", "The resistivity times λ is 20.2 × 10⁻¹⁶ Ω m² in the ab plane and 11.7 along c, with a harmonic mean of 16.3."]}, "run_times": {"this_property": ["r²SCAN single point with band energies, 2 runs (6 atoms, 484 k-points): 10 s (bands at 85 k-points) and 15 s (bands at 231 k-points) on 4 vCPUs (AMD EPYC).", "r²SCAN single point with band energies, 5 runs (6 atoms, 484 k-points): from 6 s (bands at 320 k-points) to 18 s (bands at 1,652 k-points) on 16 vCPUs (AMD EPYC), summing to 56 s.", "BoltzTraP2, band interpolation and Boltzmann transport, 4 runs (6 atoms, 4 bands): from 3 s (85 irreducible k-points) to 15 s (1,652 irreducible k-points) on 4 vCPUs (AMD EPYC), summing to 27 s.", "Together these used 18 vCPU-minutes."]}}